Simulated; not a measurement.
{"title": "A matched pair for the selective deposition of Mo: MoCl₅, with EtOH as the inhibitor, on Mo(110) and on SiOCH", "precursor": "MoCl₅ [molybdenum pentachloride]", "inhibitor": "EtOH [ethanol]", "co-reactant": "H₂ [hydrogen]", "series": ["Selective deposition: MoCl₅ [molybdenum pentachloride], after each inhibitor, on two surfaces. The first is bare Mo(110), and the second is methylated amorphous SiO₂ (a model of SiOCH), with 2.8 Si–CH₃ and 1.4 OH per nm²", "Selective deposition: MoCl₅ [molybdenum pentachloride], after EtOH [ethanol], on two surfaces. The first is bare Mo(110), and the second is each member in turn"], "method": "Plane-wave PAW DFT, on periodic slabs. Learned potentials quenched any glass and proposed the poses and paths, and r²SCAN+rVV10 refined the lowest, so it gives the structures, bond lengths and charges. The other functionals' energies are single points on those structures, with hybrids only where the slab has a gap. A lower pose or path may exist, and only a few sorts of first reaction were searched. On a layer those were up to three sorts at what is left of the surface, and one attack on the inhibitor.", "known_errors": "Such calculations failed our test of whether they predict a measured selectivity. A kinetic rule, which we fixed beforehand, turned their energies into a call of growth on one surface, on the other, or with no selectivity. It was right for 22 of 50 published cases (44%), where always saying “no selectivity” is right for 25. Of the 25 selective cases it got 6 and had 3 backwards, and it called 9 of the other 25 selective. Where all the functionals agreed it was right for 19 of 38. On 24 further cases it got 11, as does that same guess. This tests the slabs, the energies and that rule together, and says nothing of any one energy's accuracy. The simpler comparisons of rates that are given here weren't tested themselves, and neither they nor the methods' agreement should be read as a forecast of whether or where a film grows. Each surface is one small, ideal patch, which is taken to stay as it is. A rate is that of the most reactive site that was found, however scarce, so a face with few such sites can seem as reactive as one with many. Steps, grain boundaries, dirt, later reactions, the precursor's decomposition in the gas and the growth of nuclei are left out, so a ratio of first steps' rates isn't a film's selectivity. This method's transition states missed our check against measurements: r²SCAN+rVV10 put 18 of 19, mostly of small molecules on silicon and metals, lower against the gas than experiments do, and was off by 0.38 eV on average (76% of their mean size, or 3.7 decades in a rate at 250 °C), and rev-vdW-DF2 by 0.30 eV (59%). A second check judged r²SCAN+rVV10's mean errors by pass marks that we fixed beforehand. Its measurements are mostly of small molecules, and its desorptions mostly of weakly bound ones, near 200 K. The 55 free-energy barriers to desorption from metals were 22% off, mostly too high, which passes, but is no better than guessing one value for all (rev-vdW-DF2 was 30% off, mostly too low, and misses). Without Au and Ag r²SCAN+rVV10's error is 32%, which would miss. The 31 on bare oxides and graphite were 18% off, which passes (rev-vdW-DF2 was 29% off, and misses). The 20 prefactors of desorption were 1.5 decades off, mostly too high, which only just passes, but is no better than guessing one value for all. The 16 free-energy barriers to a first reaction on metals were 26% off, mostly too low, which misses (rev-vdW-DF2 was 26% off, mostly too low, and misses). The 14 free-energy barriers to a layer's decomposition on metals were 51% off, mostly too high, which misses, and is no better than guessing one value for all (rev-vdW-DF2 was 50% off, and misses). The worst was four times too high, in a perfect layer that left its fragments no free site, and 3 more layers gave no value. The 10 chances that a precursor reacts at a collision were 4.2 decades off, too high in 8, which misses, and is no better than guessing one value for all (rev-vdW-DF2 was 4.0 decades off, too high in 8, and misses). About half of those references are our estimates from the dose that saturates a face, whereas the calculation is for its best site. The 12 chances that H₂ or CH₄ reacts at a collision with a metal were 1.6 decades off, too high in 12, which passes (rev-vdW-DF2 was 1.0 decades off, too high in 10, and passes). The 43 full layers' densities were 27% off, which misses. On metals the outcome was right for 42 of 43 molecules that react on heating, and 18 of 27 that leave whole, which misses. Another 5 of its slowest cases hadn't ended. No rate was checked for a precursor of Mo, Ru or Hf, on a native oxide, or for any precursor on a layer. The SiOCH slab may not be in its lowest form. ", "definitions": "Energies are electronic ones, in eV, with no zero-point term. A binding energy, a top and a reaction energy count from the surface and the molecule apart, and are negative where they lie lower. A reaction's top is its highest saddle, or what stands in for one, and its products may lie higher still. Its barrier is that top above the whole molecule's bound state, as it's given. No barrier was searched between that state and the gas or a path's start, so the desorption barrier is taken as the binding's size. A reaction's values are those of the site where its path was followed, and its product may lie lower at another. A table of the fastest reaction's rates takes each method's own fastest at each temperature. But on a layer each reaction's way in from the gas was followed too, and gives the top where it's the harder step. A layer's loss counts from the intact layer, with any co-reactant apart. It's that of one of the better-held molecules, so a weaker one may go sooner, and the last ones later. A method that has no value for it is given r²SCAN+rVV10's in the fates. Those and the uptakes are a freshly dosed layer's, before any co-reactant. A star marks what is bound to the surface, and ·H a molecule or ligand that has taken up a hydrogen.", "rates": {"about": "Rates are by transition-state theory, from each named method's energies on r²SCAN+rVV10's structures, with a value for each temperature. The spread is the range of the methods' logarithms. rev-vdW-DF2 and optB88-vdW are close kin, so their agreement shows little. Gases are ideal, with their translation, rigid rotation, symmetry number and spin. Calculated vibrations are r²SCAN+rVV10's harmonic ones, of the whole molecule and of the surface's light atoms that it engages. A small imaginary one counts as real, and any under 50 cm⁻¹ is raised to that. Vibrations from the clean face are r²SCAN+rVV10's harmonic ones for the same sort of state without the inhibitor, so they leave out any entropy that crowding takes. Estimated vibrations come from a rule of ours, which turns a gas's rigid motions into soft vibrations and is fitted to calculated ones, so their prefactors are only typical ones. On 919 calculated states, most of them outside that fit, it misses the free energy's thermal part by 12% on average (about 13-fold in a rate at 280 °C), and by far more with bulky ligands, so it's shifted to match a like calculated state where there is one. Every site is taken to cover 0.2 nm², to match the calculated one, to ignore its neighbours and to trap each molecule that strikes it while it's empty. Desorption follows from that by detailed balance. “At once” marks a constant over kT/h, about 10¹³ s⁻¹, where this theory fails and no spread is given. A reaction's rate is how fast an unreacted site is converted for good, if that were its only reaction. A product can fall back until its by-product leaves, or until a further step uses it up, which is assumed to take a second. Only the time that a site spends unreacted is counted, so a rate can exceed that step's. A reaction with no barrier, whose product lies below the bound molecule, is taken straight from the gas, with no wait as that molecule, so its rate is an upper limit. A layer's group that leaves as a molecule counts as lost only once it's in the gas. An H atom that splits off an arriving molecule on a metal is assumed not to return. The rate includes the wait for a molecule, so it can't exceed the collisions, and methods that all reach that limit may still differ on the barrier. Tunnelling, other conformers and a weakly bound molecule's free gliding are left out, so the spread isn't the whole error. These are single steps on an ideal face, and not rates of growth.", "celsius": [250, 400, 550], "pressures_Pa": {"precursor": 10, "inhibitor": 100, "co-reactant": 100}}, "surfaces": {"Mo(110)": {"is": "bare Mo(110)", "work_function_eV": {"r²SCAN+rVV10": 4.74}}, "SiOCH": {"is": "methylated amorphous SiO₂ (a model of SiOCH), with 2.8 Si–CH₃ and 1.4 OH per nm²", "note": "This is one patch of 1.5 nm² of one glass, whose sites differ from each other and from other patches'. It has strained small rings, and hollows about 5 Å deep. Its methyls are all on top, where a real low-k film also has them inside, and often pores.", "slab's_band_edges_from_the_vacuum_eV": {"r²SCAN+rVV10": {"highest_filled": -7.73, "lowest_empty": -1.43}, "HSE06-D3(BJ)": {"highest_filled": -8.57, "lowest_empty": -1.24}}}}, "precursor_on_the_clean_surfaces": {"Mo(110)": {"cell": "1.12 nm², 64 atoms before the gas, 3×3 k-points and 510 eV", "doubts": ["Some of these results are doubtful; see the notes after them."], "whole_molecule": {"held_by": "4 bonds between its Mo and the face's Mo and 8 bonds between its Cl and the face's Mo", "shortest_distances_Å": {"its Mo to the face's Mo": 2.58, "its Cl to the face's Mo": 2.41}, "its_most_stretched_bond": "Mo–Cl, by 16%", "bader_charge_of_the_bound_molecule_e": -1.8, "binding_energy_eV": {"r²SCAN+rVV10": -6.78, "rev-vdW-DF2": -6.31, "optB88-vdW": -6.23, "spread": "0.55 eV (8%)"}, "vibrations": "calculated", "desorption": {"log10_prefactor_per_second_at_400_C": 17.4, "log10_rate_constant_per_second": {"r²SCAN+rVV10": [-46.6, -32.3, -23.3], "rev-vdW-DF2": [-42.0, -28.8, -20.4], "optB88-vdW": [-41.3, -28.2, -19.9], "spread": [5.3, 4.1, 3.4]}}}, "fastest_reaction_by_r²SCAN+rVV10_at_400_C": {"equation": "MoCl₅ → MoCl₄* + Cl*", "doubts": ["Some of these results are doubtful; see the notes after them."], "sort": "scission of its Mo–Cl bond", "bader_charge_of_the_gas's_atoms_at_its_end_e": -2.19, "reaction_energy_eV": {"r²SCAN+rVV10": -7.56, "rev-vdW-DF2": -6.98, "optB88-vdW": -6.85, "spread": "0.71 eV (9%)"}, "vibrations": "calculated", "notes_on_the_results": {"doubts": ["No barrier was found on the path to its product, so its rate is an upper limit."]}}, "log10_rate_of_the_fastest_reaction_per_site_per_second": {"r²SCAN+rVV10": [4.1, 4.1, 4.0], "rev-vdW-DF2": [4.1, 4.1, 4.0], "optB88-vdW": [4.1, 4.1, 4.0], "spread": [0.0, 0.0, 0.0]}, "notes_on_the_results": {"doubts": ["The search for poses also met a reacted state (MoCl₅ → MoCl₃* + Cl* + Cl*) at about -7.7 eV in r²SCAN+rVV10, below the bound molecule and every product on the surface that is given. No path to it is given, so the molecule may be held more firmly than these values and rates suggest."]}}, "SiOCH": {"cell": "1.45 nm², 109 atoms before the gas, 1×1 k-points and 540 eV", "whole_molecule": {"held_by": "1 bond between its Mo and the face's O and 1 hydrogen bond between its Cl and the face's H", "shortest_distances_Å": {"its Mo to the face's O": 2.27, "its Cl to the face's H": 2.47}, "its_most_stretched_bond": "Mo–Cl, by 5%", "bader_charge_of_the_bound_molecule_e": -0.06, "binding_energy_eV": {"r²SCAN+rVV10": -0.8, "rev-vdW-DF2": -0.65, "optB88-vdW": -0.86, "HSE06-D3(BJ)": -0.87, "spread": "0.22 eV (27%)"}, "vibrations": "calculated", "desorption": {"log10_prefactor_per_second_at_400_C": 17.2, "log10_rate_constant_per_second": {"r²SCAN+rVV10": [10.8, 12.3, 13.1], "rev-vdW-DF2": [12.3, "at once", "at once"], "optB88-vdW": [10.3, 11.8, 12.8], "HSE06-D3(BJ)": [10.1, 11.7, 12.7], "spread": [2.2, null, null]}}}, "fastest_reaction_by_r²SCAN+rVV10_at_400_C": {"equation": "O–H* + MoCl₅ → O–MoCl₄* + HCl", "sort": "exchange of its Cl with the face's O–H", "lengths_at_its_top_Å": {"O–H, parting": 1.3, "H–Cl, forming": 1.47, "Mo–O, forming": 1.99}, "barrier_eV": {"r²SCAN+rVV10": 0.65, "rev-vdW-DF2": 0.59, "optB88-vdW": 0.6, "HSE06-D3(BJ)": 0.65, "spread": "0.06 eV (9%)"}, "top_eV": {"r²SCAN+rVV10": -0.15, "rev-vdW-DF2": -0.06, "optB88-vdW": -0.25, "HSE06-D3(BJ)": -0.22, "spread": "0.19 eV (127%)"}, "reaction_energy_with_the_by_product_in_the_gas_eV": {"r²SCAN+rVV10": -0.33, "rev-vdW-DF2": -0.28, "optB88-vdW": -0.42, "HSE06-D3(BJ)": -0.54, "spread": "0.26 eV (79%)"}, "desorption_barrier_of_the_by_product_eV": {"r²SCAN+rVV10": 0.28, "rev-vdW-DF2": 0.27, "optB88-vdW": 0.37, "HSE06-D3(BJ)": 0.33, "spread": "0.10 eV (36%)"}, "vibrations": "calculated", "log10_prefactor_per_second_at_400_C": 12.5}, "log10_rate_of_the_fastest_reaction_per_site_per_second": {"r²SCAN+rVV10": [0.8, 0.4, 0.2], "rev-vdW-DF2": [0.0, -0.3, -0.3], "optB88-vdW": [1.8, 1.2, 0.8], "HSE06-D3(BJ)": [1.5, 1.0, 0.7], "spread": [1.8, 1.5, 1.1]}}}, "inhibitor_on_the_clean_surfaces": {"Mo(110)": {"cell": "1.12 nm², 64 atoms before the gas, 3×3 k-points and 540 eV", "whole_molecule": {"held_by": "2 bonds between its O and the face's Mo", "shortest_distances_Å": {"its O to the face's Mo": 2.36}, "its_most_stretched_bond": "C–O, by 3%", "bader_charge_of_the_bound_molecule_e": -0.04, "binding_energy_eV": {"r²SCAN+rVV10": -1.08, "rev-vdW-DF2": -0.92, "optB88-vdW": -0.96, "spread": "0.16 eV (15%)"}, "vibrations": "calculated", "desorption": {"log10_prefactor_per_second_at_400_C": 16.4, "log10_rate_constant_per_second": {"r²SCAN+rVV10": [7.1, 9.2, 10.5], "rev-vdW-DF2": [8.7, 10.4, 11.5], "optB88-vdW": [8.4, 10.2, 11.3], "spread": [1.6, 1.2, 1.0]}}}, "fastest_reaction_by_r²SCAN+rVV10_at_400_C": {"equation": "EtOH → OEt* + H*, by O–H scission", "sort": "scission of its O–H bond", "lengths_at_its_top_Å": {"O–H, parting": 1.18}, "bader_charge_of_the_gas's_atoms_at_its_end_e": -1.13, "barrier_eV": {"r²SCAN+rVV10": 0.26, "rev-vdW-DF2": 0.23, "optB88-vdW": 0.26, "spread": "0.03 eV (12%)"}, "top_eV": {"r²SCAN+rVV10": -0.83, "rev-vdW-DF2": -0.69, "optB88-vdW": -0.69, "spread": "0.14 eV (17%)"}, "vibrations": "calculated", "log10_prefactor_per_second_at_400_C": 13.1}, "log10_rate_of_the_fastest_reaction_per_site_per_second": {"r²SCAN+rVV10": [5.5, 5.5, 5.4], "rev-vdW-DF2": [5.5, 5.5, 5.4], "optB88-vdW": [5.5, 5.5, 5.4], "spread": [0.0, 0.0, 0.0]}, "other_reactions": [{"equation": "EtOH → C₂H₅O* + H*, by C–H scission", "r²SCAN+rVV10": {"top_eV": -0.39}}]}, "SiOCH": {"cell": "1.45 nm², 109 atoms before the gas, 1×1 k-points and 540 eV", "whole_molecule": {"held_by": "1 hydrogen bond between its O and the face's H and 1 hydrogen bond between its H and the face's O", "shortest_distances_Å": {"its O to the face's H": 1.7, "its H to the face's O": 2.17}, "bader_charge_of_the_bound_molecule_e": 0.03, "binding_energy_eV": {"r²SCAN+rVV10": -0.77, "rev-vdW-DF2": -0.73, "optB88-vdW": -0.86, "HSE06-D3(BJ)": -0.78, "ωB97M-V": -0.77, "spread": "0.13 eV (17%)"}, "vibrations": "calculated", "desorption": {"log10_prefactor_per_second_at_400_C": 16.3, "log10_rate_constant_per_second": {"r²SCAN+rVV10": [10.2, 11.5, 12.4], "rev-vdW-DF2": [10.6, 11.9, 12.7], "optB88-vdW": [9.3, 10.9, 11.8], "HSE06-D3(BJ)": [10.1, 11.5, 12.3], "ωB97M-V": [10.2, 11.5, 12.4], "spread": [1.3, 1.0, 0.9]}}}, "fastest_reaction_by_r²SCAN+rVV10_at_400_C": {"equation": "OH* + EtOH → OEt* + H₂O", "sort": "condensation of its O–H with the face's O–H group", "lengths_at_its_top_Å": {"O–H, parting": 1.13, "Si–O, parting": 1.86, "H–O, forming": 1.32, "Si–O, forming": 1.79}, "barrier_eV": {"r²SCAN+rVV10": 1.24, "rev-vdW-DF2": 1.22, "optB88-vdW": 1.27, "HSE06-D3(BJ)": 1.33, "ωB97M-V": 1.32, "spread": "0.11 eV (9%)"}, "top_eV": {"r²SCAN+rVV10": 0.47, "rev-vdW-DF2": 0.49, "optB88-vdW": 0.41, "HSE06-D3(BJ)": 0.55, "ωB97M-V": 0.55, "spread": "0.14 eV (30%)"}, "reaction_energy_with_the_by_product_in_the_gas_eV": {"r²SCAN+rVV10": -0.18, "rev-vdW-DF2": -0.18, "optB88-vdW": -0.26, "HSE06-D3(BJ)": -0.2, "ωB97M-V": -0.22, "spread": "0.08 eV (44%)"}, "desorption_barrier_of_the_by_product_eV": {"r²SCAN+rVV10": 0.34, "rev-vdW-DF2": 0.3, "optB88-vdW": 0.35, "HSE06-D3(BJ)": 0.31, "ωB97M-V": 0.31, "spread": "0.05 eV (15%)"}, "vibrations": "calculated and estimated", "log10_prefactor_per_second_at_400_C": 11.7}, "log10_rate_of_the_fastest_reaction_per_site_per_second": {"r²SCAN+rVV10": [-4.2, -3.1, -2.4], "rev-vdW-DF2": [-4.4, -3.3, -2.5], "optB88-vdW": [-3.6, -2.7, -2.0], "HSE06-D3(BJ)": [-4.7, -3.7, -2.9], "ωB97M-V": [-4.5, -3.7, -2.9], "spread": [1.1, 1.0, 0.9]}, "other_reactions": [{"equation": "EtOH → OEt* + H*, by O–H scission, opening one of the face's Si–O bonds", "r²SCAN+rVV10": {"top_eV": 0.14}, "notes_on_the_results": {"doubts": ["At 400 °C its product mostly falls back."]}}]}}, "inhibitor_layers": {"Mo(110)": {"form": "a layer of C₂H₅O from EtOH, held by O–Mo bonds (EtOH → C₂H₅O* + ½ H₂)", "molecules_in_the_cell": 9, "molecules_per_nm2": 5.9, "height_Å": 4.6, "bonds_to_the_face": {"O–Mo": {"for_each_molecule": 2.9, "mean_Å": 2.21}}, "share_of_the_face_hidden_from_above": 0.95, "widest_opening_from_above_Å": 1.1, "widest_opening_with_one_missing_Å": 2.2, "energy_of_adding_the_first_eV": {"r²SCAN+rVV10": -2.02, "rev-vdW-DF2": -1.87, "optB88-vdW": -1.95, "spread": "0.15 eV (7%)"}, "loss_by_heat": {"equation": "C₂H₅O* → C₂H₅* + O*", "doubts": ["Some of these results are doubtful; see the notes after them."], "top_eV": {"r²SCAN+rVV10": 0.97, "rev-vdW-DF2": 0.91, "optB88-vdW": 0.9, "spread": "0.07 eV (7%)"}, "reaction_energy_eV": {"r²SCAN+rVV10": -0.83, "rev-vdW-DF2": -0.69, "optB88-vdW": -0.66, "spread": "0.17 eV (20%)"}, "vibrations": "calculated and estimated", "log10_rate_of_crossing_its_top_per_molecule_per_second": {"r²SCAN+rVV10": [4.6, 6.6, 7.9], "rev-vdW-DF2": [5.2, 7.1, 8.3], "optB88-vdW": [5.3, 7.2, 8.3], "spread": [0.7, 0.6, 0.4]}, "notes_on_the_results": {"doubts": ["In C₂H₅O* → C₂H₅* + O* nothing was followed to the gas. Its products were reached by no joined path, and may still lie far above their lowest places. So the molecule may decompose nearly as fast as it crosses that top.", "Its reaction energy is that of a lower form of the product, to which no way was calculated.", "The layer is crowded, in that its weakest molecule gains 1.0 eV less than a lone one in r²SCAN+rVV10. Any one molecule's loss can relieve that, so a fast loss may only thin the layer."]}}}, "SiOCH": {"doubts": ["Some of these results are doubtful; see the notes after them."], "height_Å": 2.4, "bonds_to_the_face": {"O–Si": {"for_each_molecule": 1.0, "mean_Å": 1.63}}, "hydrogen_bonds": {"the face's O–H to its O": {"for_each_molecule": 0.4, "mean_Å": 1.77}}, "share_of_the_face_hidden_from_above": 0.6, "widest_opening_from_above_Å": 4.0, "widest_opening_with_one_missing_Å": 4.1, "face's_protons_left_in_the_cell": {"O–H": 7}, "energy_of_adding_the_first_eV": {"r²SCAN+rVV10": -1.29, "rev-vdW-DF2": -1.25, "optB88-vdW": -1.39, "HSE06-D3(BJ)": -1.29, "ωB97M-V": -1.29, "spread": "0.14 eV (11%)"}, "notes_on_the_results": {"doubts": ["By r²SCAN+rVV10 this form wouldn't be taken up in 100 s at 100 Pa and then stay for a second, between 100 and 300 °C, so the layer may not form.", "Its first molecule's energy is -1.29 eV in r²SCAN+rVV10, where the separate calculation of its reactions on the clean face gave -0.85, at another site or in another pose or cell."]}}}, "precursor_on_a_full_layer": {"Mo(110)": {"note": "These take the layer as given, though r²SCAN+rVV10 doesn't show it to stay at 250 or 400 or 550 °C.", "cell": "1.54 nm², with 160 atoms in the slab and its layer, 2×2 k-points and a cutoff of 540 eV", "doubts": ["Some of these results are doubtful; see the notes after them."], "not_searched": ["No further reaction was searched, since in the learned potential the precursor reacts freely with the face itself."], "whole_molecule": {"held_by": "the charge that it has traded with the surface, with no bond or hydrogen bond, going by distances", "shortest_distances_Å": {"its Mo to an inhibitor's H": 2.81}, "height_of_its_Mo_above_the_undisturbed_layer's_highest_heavy_atom_Å": 2.4, "bader_charge_of_the_bound_molecule_e": -0.9, "binding_energy_eV": {"r²SCAN+rVV10": -2.65, "rev-vdW-DF2": -2.12, "optB88-vdW": -2.4, "spread": "0.53 eV (20%)"}, "vibrations": "estimated", "desorption": {"log10_prefactor_per_second_at_400_C": 16.8, "log10_rate_constant_per_second": {"r²SCAN+rVV10": [-7.3, -1.9, 1.5], "rev-vdW-DF2": [-2.2, 2.1, 4.8], "optB88-vdW": [-4.9, 0.0, 3.0], "spread": [5.1, 4.0, 3.3]}}}, "fastest_reaction_by_r²SCAN+rVV10_at_400_C": {"equation": "MoCl₅ → MoCl₄* + Cl*", "doubts": ["Some of these results are doubtful; see the notes after them."], "sort": "scission of its Mo–Cl bond", "reaction_energy_eV": {"r²SCAN+rVV10": -4.04, "rev-vdW-DF2": -3.32, "optB88-vdW": -3.22, "spread": "0.82 eV (20%)"}, "vibrations": "from the clean face and estimated", "notes_on_the_results": {"doubts": ["No barrier was found on the path to its product, so its rate is an upper limit.", "That nothing hinders its way from the gas is the learned potential's finding alone.", "The search moved inhibitors by up to 1.7 Å across the face, and the energies include that. No barrier to those moves was calculated, so the layer may block more than this shows.", "Other bonds changed too, or an inhibitor was pushed up, and the energies include that."]}}, "log10_rate_of_the_fastest_reaction_per_site_per_second": {"r²SCAN+rVV10": [4.1, 4.1, 4.0], "rev-vdW-DF2": [4.1, 4.1, 4.0], "optB88-vdW": [4.1, 4.1, 4.0], "spread": [0.0, 0.0, 0.0]}, "notes_on_the_results": {"doubts": ["The bound precursor is partly or wholly an ion, with no bond to the face or the layer. Such ions repel, so this binding holds only for about one to a cell, and doesn't show that they would fill the sites. No hybrid checked that transfer of charge, which semilocal functionals tend to overstate."]}}, "SiOCH": "It wasn't calculated, since this layer isn't shown to stay at any of these temperatures, by any of the methods."}, "precursor_on_a_layer_with_one_molecule_missing": {"Mo(110)": {"note": "These take the layer as given, though r²SCAN+rVV10 doesn't show it to stay at 250 or 400 or 550 °C.", "cell": "1.54 nm², with 152 atoms in the slab and its layer, 2×2 k-points and a cutoff of 540 eV", "doubts": ["Some of these results are doubtful; see the notes after them."], "whole_molecule": {"held_by": "bonding of its Mo to the face's Mo and bonding of its Cl to the face's Mo", "shortest_distances_Å": {"its Mo to the face's Mo": 2.56}, "height_of_its_Mo_above_the_undisturbed_layer's_highest_heavy_atom_Å": -1.9, "bader_charge_of_the_bound_molecule_e": -2.31, "binding_energy_eV": {"r²SCAN+rVV10": -5.56, "rev-vdW-DF2": -4.86, "optB88-vdW": -4.8, "spread": "0.76 eV (14%)"}, "vibrations": "estimated", "desorption": {"log10_prefactor_per_second_at_400_C": 18.1, "log10_rate_constant_per_second": {"r²SCAN+rVV10": [-34.2, -22.5, -15.1], "rev-vdW-DF2": [-27.4, -17.3, -10.9], "optB88-vdW": [-26.9, -16.9, -10.5], "spread": [7.3, 5.6, 4.6]}}}, "reactions": "No further reaction was searched, since in the learned potential the precursor reacts freely with the face itself. The products of scission of its Mo–Cl bond didn't keep their bonds as DFT relaxed them.", "notes_on_the_results": {"doubts": ["The search met a form of the layer that lies 0.16 eV below the one that it was given, and its energies count from that.", "The search moved inhibitors by up to 2.3 Å across the face, and the energies include that. No barrier to those moves was calculated, so the layer may block more than this shows."]}}, "SiOCH": "It wasn't calculated, since this layer isn't shown to stay at any of these temperatures, by any of the methods."}, "comparison": {"about": "These are calculated steps on ideal slabs, and no forecast of whether or where a film grows, even where the methods agree. A rule that we built on such steps called 22 of 50 published cases of selective deposition rightly (44%), where always saying “no selectivity” gets 25. What follows comes from the same states as the rates above. The precursor's uptake is how often an empty site gains it for at least a second. Where the bound molecule stays that long, every collision is assumed to count, less any that a calculated saddle before that state turns back. Otherwise it's the collisions times the chance of its likeliest reaction that leaves its central atom there. It has a range where a product can fall back or carry that atom off, or where the whole molecule, if it ignored its neighbours, would fill most sites but leaves within a second, as the further step that uses that state up takes a second or no time. Where r²SCAN+rVV10 has a by-product leave within that second, its calculated exit is the further step, and gives no range. By our own criterion the inhibitor stays where a lone molecule takes the layer's form within 100 s at 100 Pa, and then can't return to the gas within a second. A form that loses an H to a metal, or an acidic one to a bare metallic nitride's N or a metal's adsorbed O (whose hop to the metal is assumed), stays instead unless it's over 0.2 eV uphill in free energy, with that H adsorbed or gone as H₂ at 0.1 Pa, and always where we lack the H's energy. The layer is then taken to be complete, unless heat removes one of its molecules, or takes one over the top of a scission on a metal (other than a β hydrogen's), within a second, which may only thin it, and the precursor then has no rate. Nor has it where a form that wouldn't last crosses such a top, or loses one of two fragments other than H, sooner than it returns to the gas. Otherwise, where no form stays the surface is taken to be clean, though a few molecules may still break there, and where only another form does, whose layer wasn't calculated, the precursor has no rate. A layer is full by our own cut-off on what a further molecule gains, and a missing molecule's site is as it was before the inhibitor came. Further bonds, cross-links and reactions of a molecule's leftover ligands are left out, and only a few sorts of loss were searched. A form that has given off a by-product is assumed not to return, though on a hydroxylated oxide it might, by taking a neighbouring OH's proton.", "the_inhibitor's_fate": {"Mo(110)": {"r²SCAN+rVV10": ["thins or decomposes", "thins or decomposes", "thins or decomposes"], "rev-vdW-DF2": ["thins or decomposes", "thins or decomposes", "thins or decomposes"], "optB88-vdW": ["thins or decomposes", "thins or decomposes", "thins or decomposes"]}, "SiOCH": {"r²SCAN+rVV10": ["has no known fate (its layer's energies and a lone molecule's disagree)", "doesn't stay", "doesn't stay"], "rev-vdW-DF2": ["has no known fate (its layer's energies and a lone molecule's disagree)", "doesn't stay", "doesn't stay"], "optB88-vdW": ["has no known fate (its layer's energies and a lone molecule's disagree)", "doesn't stay", "doesn't stay"], "HSE06-D3(BJ)": ["has no known fate (its layer's energies and a lone molecule's disagree)", "doesn't stay", "doesn't stay"], "ωB97M-V": ["has no known fate (its layer's energies and a lone molecule's disagree)", "doesn't stay", "doesn't stay"]}}, "log10_of_the_precursor's_uptake_on_Mo(110)_over_that_on_SiOCH": {"without the inhibitor": {"r²SCAN+rVV10": [3.3, 3.7, 3.9], "rev-vdW-DF2": [4.2, 4.3, 4.4], "optB88-vdW": [2.3, 2.9, 3.2], "spread": [1.9, 1.4, 1.2]}}, "at_400_C": {"the inhibitor": "By r²SCAN+rVV10, on Mo(110) the inhibitor thins or decomposes, and on SiOCH it doesn't stay. On Mo(110) heat breaks up a better-held molecule of the layer in very roughly 10^-7 s (C₂H₅O* → C₂H₅* + O*, -0.8 eV), though its fragments may rejoin. What that leaves can differ from the calculated gap. On SiOCH the inhibitor would react in about 10^3.1 s, so a longer dose or a slightly lower barrier would leave some of it.", "without the inhibitor": "By r²SCAN+rVV10, on Mo(110) the precursor binds by 6.8 eV and stays, and is assumed to be taken up at every collision, which is an upper limit, as any barrier on its way in is left out. On SiOCH the precursor is taken up by reacting (O–H* + MoCl₅ → O–MoCl₄* + HCl), at about 10^0 s⁻¹. Its calculated uptake is at least tenfold faster on Mo(110) by all 3 methods. It's over 1 s⁻¹ on both by r²SCAN+rVV10 and optB88-vdW."}}, "run_times": {"about": "Measured hours of all the calculations that this pair draws on, most of which other records share. A card is a GPU.", "programs": ["dft", "dft", "PET-MAD-S 1.6.0", "simple-dftd3 1.7"], "r²SCAN+rVV10": {"core_hours": 1300.72}, "rev-vdW-DF2": {"core_hours": 128.68}, "optB88-vdW": {"core_hours": 130.64}, "HSE06-D3(BJ)": {"core_hours": 0.17, "card_hours": 0.09}, "ωB97M-V": {"core_hours": 0.28, "card_hours": 0.12}, "searches, and other runs": {"core_hours": 513.72, "card_hours": 0.2}}}